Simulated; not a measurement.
{"material": "amorphous Zn₆₃Sn₃₇ oxide", "family": "amorphous oxide semiconductors", "design": {"base": "Sn", "second": "Zn", "second_percent": 63, "third": null, "third_percent": 0, "fourth": null, "fourth_percent": 0}, "nominal_atomic_percent": {"O": 57.81, "Sn": 15.61, "Zn": 26.58}, "method": "One cell of this glass, which learned potentials quenched from the melt and DFT then relaxed. One cell's values scatter about the glass's. Springs kept the hot anions from pairing. So fast a quench leaves more disorder than a real glass has, and the composition may really crystallise or unmix. VASP then calculated the cells in r²SCAN+rVV10 at one k-point, without spin. A cell counts as relaxed if no force is over 0.15 eV/Å. A learned potential proposes how the ions follow a strain or a field, and directions in which it slides are pinned. That can leave one cell's modulus a fifth too high. The moduli are Voigt's averages, an upper bound. Neighbours are counted within 1.32 times the cation's usual distance to its three nearest anions, and their means are over the cations. The mean bond length averages each kind of bond's median. The formation energy is from the elements' crystals and molecules, whose runs had their own cutoff and k-meshes, with no correction. The electrons' responses are plain r²SCAN's. The spectrum is of independent electrons on a finer mesh, with the empty bands raised by HSE06's shift. Tauc's line is fitted where α is 30,000 to 200,000 per cm, and no gap is given where it ends well below the cells' lowest transitions. The index is at 633 nm, from ε∞ in a finite field, with that spectrum's dispersion.", "check_against_measurements": {"summary": "Against measurements on dense films and bulk glasses of oxides and oxynitrides, this method's mean error, and its root-mean-square error in a change, were: density 1% low and 5% (45 cases); Young's modulus 18% low and 21% (29 cases); index 1% high and 3% (34 cases); dielectric constant κ 3% low and 37% (76 cases); Tauc gap 13% low and 23% (31 cases, and 1 with no value). Over amorphous materials of all sorts, they were 1% high and 2% for 50 bond lengths, and 1% high and 13% for 53 coordination numbers. No formation energy or thermal conductivity was compared.", "properties": {"density": {"bar": "met", "least_change_taken_as_resolved": "12%"}, "Young's modulus": {"bar": "missed, with an error in a change of 21% (23% among films), against a bar of 11% and 64% for predicting no change", "least_change_taken_as_resolved": "26%"}, "refractive index": {"bar": "missed, with an error in a change of 4.1% among films, against a bar of 3.5% and 19% for predicting no change", "least_change_taken_as_resolved": "7%"}, "dielectric constant κ": {"bar": "missed, with an error in a change of 37% (45% among films), against a bar of 15% and 90% for predicting no change", "least_change_taken_as_resolved": "57%"}, "mean bond length": {"bar": "missed, with an error in a change of 2.7% among films, against a bar of 2% and 22% for predicting no change", "least_change_taken_as_resolved": "4%"}, "mean coordination number": {"bar": "missed, with an error in a change of 13% (15% among films), against a bar of 10% and 69% for predicting no change", "least_change_taken_as_resolved": "17%"}}}, "atoms_in_the_cell": {"O": 59, "Sn": 16, "Zn": 27}, "density_g_per_cm3": 6.141, "youngs_modulus_gpa": 109.144, "mean_coordination": 4.953, "mean_bond_length_angstrom": 2.033, "formation_energy_ev_per_atom": -1.651, "bulk_modulus_gpa": 113.301, "shear_modulus_gpa": 40.742, "failures": [], "structure_from_the_learned_potential": {"cubic_cell_side_angstrom": 10.78, "positions_angstrom": {"O": [[9.907, 1.12, 8.993], [2.528, 8.451, 6.184], [5.181, 7.606, 2.54], [8.467, 4.918, 3.66], [2.541, 3.064, 0.935], [4.306, 9.292, 8.382], [9.135, 10.534, 2.972], [1.163, 10.24, 8.339], [8.63, 5.872, 1.333], [4.478, 6.157, 6.201], [0.503, 10.398, 5.046], [3.881, 4.781, 3.517], [4.744, 2.263, 2.165], [6.171, 10.194, 2.031], [5.316, 8.375, 5.096], [2.339, 8.438, 1.24], [9.957, 3.156, 0.613], [6.643, 2.718, 10.379], [2.471, 7.191, 3.842], [8.254, 5.352, 9.557], [10.129, 2.532, 3.579], [9.3, 9.728, 7.725], [3.468, 10.4, 3.241], [7.959, 6.256, 6.635], [2.443, 2.203, 3.842], [7.963, 8.236, 2.86], [6.238, 5.863, 4.262], [8.37, 0.757, 0.703], [3.054, 5.85, 1.114], [0.861, 4.969, 2.672], [9.925, 9.046, 0.314], [3.715, 0.332, 5.905], [0.375, 6.293, 0.312], [3.009, 3.631, 7.235], [1.173, 4.042, 9.433], [6.574, 0.321, 4.857], [9.872, 3.752, 7.676], [3.869, 1.709, 8.83], [7.59, 8.121, 10.707], [3.592, 0.076, 0.628], [7.458, 2.573, 2.801], [7.066, 1.155, 7.845], [6.307, 10.479, 9.995], [0.958, 0.623, 1.761], [1.08, 1.904, 6.499], [5.533, 3.06, 5.308], [2.436, 6.954, 8.863], [4.666, 8.286, 0.002], [0.117, 8.198, 2.75], [6.232, 4.057, 7.984], [10.467, 7.662, 5.576], [0.996, 4.963, 5.413], [6.055, 5.08, 1.334], [9.078, 0.959, 5.882], [4.349, 4.486, 10.192], [6.943, 8.673, 7.517], [10.127, 7.178, 8.687], [8.247, 8.978, 5.391], [5.632, 6.542, 9.21]], "Sn": [[4.234, 9.251, 1.713], [7.565, 10.561, 6.561], [3.817, 6.573, 10.188], [4.195, 4.164, 1.612], [1.463, 6.812, 2.085], [10.621, 0.472, 7.105], [8.056, 9.654, 1.313], [7.211, 6.39, 2.606], [9.887, 9.086, 4.188], [2.847, 1.314, 2.048], [4.371, 6.699, 4.161], [9.1, 7.819, 7.035], [6.09, 8.603, 9.35], [4.745, 4.276, 6.638], [9.269, 6.921, 10.555], [6.435, 4.731, 10.046]], "Zn": [[5.729, 2.175, 8.676], [10.446, 10.049, 9.575], [2.412, 9.885, 4.827], [6.311, 7.091, 6.233], [8.462, 1.405, 4.042], [10.264, 4.527, 4.152], [2.897, 3.217, 9.564], [2.137, 4.111, 4.027], [4.857, 1.311, 4.68], [1.485, 6.918, 5.55], [6.506, 9.37, 3.877], [6.478, 1.59, 1.396], [0.897, 3.847, 7.021], [2.322, 8.741, 8.099], [4.317, 0.032, 9.663], [0.832, 4.155, 0.83], [0.851, 5.922, 9.144], [7.93, 0.994, 9.598], [4.381, 9.34, 6.464], [10.014, 1.491, 1.717], [6.862, 3.867, 4.179], [0.721, 1.544, 4.464], [8.288, 4.686, 7.64], [0.775, 9.566, 1.425], [10.126, 3.036, 9.438], [8.729, 3.885, 1.921], [2.93, 1.579, 7.095]]}}, "structure_relaxed_by_dft": {"cubic_cell_side_angstrom": 10.761, "positions_angstrom": {"O": [[9.878, 1.124, 8.974], [2.525, 8.436, 6.185], [5.184, 7.593, 2.541], [8.458, 4.936, 3.688], [2.54, 3.064, 0.931], [4.313, 9.273, 8.376], [9.125, 10.516, 2.964], [1.168, 10.244, 8.341], [8.619, 5.86, 1.339], [4.443, 6.148, 6.199], [0.49, 10.37, 5.033], [3.866, 4.782, 3.515], [4.736, 2.257, 2.189], [6.16, 10.184, 2.027], [5.305, 8.363, 5.096], [2.34, 8.428, 1.235], [9.94, 3.158, 0.61], [6.632, 2.704, 10.352], [2.465, 7.199, 3.838], [8.255, 5.337, 9.536], [10.111, 2.545, 3.565], [9.3, 9.709, 7.706], [3.47, 10.385, 3.24], [7.932, 6.247, 6.621], [2.446, 2.184, 3.84], [7.96, 8.222, 2.86], [6.213, 5.843, 4.264], [8.366, 0.76, 0.706], [3.06, 5.851, 1.118], [0.867, 4.958, 2.678], [9.904, 9.023, 0.31], [3.715, 0.328, 5.88], [0.382, 6.269, 0.311], [3.007, 3.627, 7.223], [1.162, 4.033, 9.385], [6.56, 0.329, 4.834], [9.833, 3.708, 7.638], [3.854, 1.7, 8.811], [7.571, 8.091, 10.699], [3.605, 0.083, 0.631], [7.442, 2.581, 2.795], [7.046, 1.156, 7.825], [6.315, 10.458, 9.992], [0.961, 0.626, 1.749], [1.081, 1.899, 6.473], [5.524, 3.034, 5.299], [2.443, 6.941, 8.84], [4.668, 8.258, 0.012], [0.103, 8.166, 2.728], [6.224, 4.057, 7.959], [10.443, 7.628, 5.563], [1.004, 4.951, 5.42], [6.046, 5.084, 1.328], [9.057, 0.961, 5.869], [4.348, 4.472, 10.177], [6.945, 8.658, 7.515], [10.107, 7.16, 8.666], [8.226, 8.966, 5.379], [5.632, 6.526, 9.178]], "Sn": [[4.234, 9.233, 1.713], [7.543, 10.552, 6.54], [3.82, 6.556, 10.164], [4.195, 4.162, 1.616], [1.466, 6.799, 2.084], [10.602, 0.481, 7.096], [8.04, 9.64, 1.306], [7.204, 6.378, 2.618], [9.864, 9.053, 4.172], [2.843, 1.313, 2.038], [4.36, 6.698, 4.164], [9.077, 7.805, 7.018], [6.086, 8.585, 9.341], [4.736, 4.266, 6.606], [9.259, 6.905, 10.538], [6.436, 4.72, 10.025]], "Zn": [[5.705, 2.178, 8.636], [10.403, 10.034, 9.552], [2.4, 9.86, 4.82], [6.271, 7.082, 6.273], [8.432, 1.404, 4.033], [10.255, 4.534, 4.163], [2.888, 3.209, 9.542], [2.136, 4.09, 4.036], [4.823, 1.306, 4.597], [1.491, 6.898, 5.563], [6.493, 9.351, 3.875], [6.47, 1.578, 1.396], [0.898, 3.835, 7.034], [2.314, 8.74, 8.095], [4.312, 0.035, 9.645], [0.83, 4.154, 0.827], [0.853, 5.919, 9.115], [7.906, 1.013, 9.588], [4.372, 9.336, 6.459], [9.995, 1.484, 1.711], [6.843, 3.861, 4.175], [0.708, 1.533, 4.445], [8.263, 4.663, 7.6], [0.774, 9.55, 1.415], [10.095, 3.04, 9.423], [8.738, 3.881, 1.944], [2.928, 1.571, 7.066]]}}, "run_times": ["melt and quench on the learned potential PET-MAD-S 1.6 (with VASP's single points, to correct its pressure), 6 runs (97 to 102 atoms): 3,470 to 4,947 s each on 16 vCPUs (AMD EPYC).", "r²SCAN+rVV10 relaxation in VASP, 6 runs (97 to 102 atoms): 877 to 3,737 s each on 16 vCPUs (AMD EPYC).", "r²SCAN response to a field in VASP, 4 runs (97 to 102 atoms): 1,775 to 5,120 s each on 16 vCPUs (AMD EPYC, Intel Xeon).", "r²SCAN+rVV10 force constants in VASP, 4 runs (97 to 102 atoms): 1,577 to 1,899 s each on 16 vCPUs (AMD EPYC, Intel Xeon).", "r²SCAN+rVV10 elastic constants in VASP, 6 runs (97 to 102 atoms): 2,251 to 3,624 s each on 16 vCPUs (AMD EPYC, Intel Xeon).", "HSE06 levels in VASP, 4 runs (97 to 102 atoms): 354 to 401 s each on 16 vCPUs (AMD EPYC).", "r²SCAN optical spectrum in VASP, 4 runs (97 to 102 atoms): 1,473 to 2,473 s each on 16 vCPUs (AMD EPYC)."]}